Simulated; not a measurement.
{"formula": "NaLiZnP2O7", "space_group": "C222_1", "property": "orbital make-up of the electronic states", "method": {"name": "r²SCAN, with Löwdin's projections of the states", "program": "our DFT code", "known_error": "In our tests on 61 crystals, our DFT code and VASP agreed within 0.05 eV on a centre and 1 point on a share nine times in ten, but another choice of orbitals often changes a share by 10 to 60% of itself, and typically moves a centre by 0.1 eV, or by 0.3 for an early metal's d and 0.7 for a metal's p."}, "notes": ["Our DFT code projects the states on free atoms' orbitals, made orthogonal by Löwdin's method, and our own script averages over energy, so counts and shares are approximate.", "A shell's centre is the mean energy of the middle 80% of its filled states, over all its element's atoms, and its marks are the means around their 10% and 90% points. Its count includes its share of the bonds, so a formally empty shell has one too.", "What a shell has below the lowest energy that is counted, as in the 2s bands of N, O and F, is left out, so its count can be short.", "In our tests against measurement (in arXiv:1505.05245 and arXiv:2007.11150), r²SCAN put the d states of Zn and Cd 1.6 to 3.2 eV too high.", "Energies are from the valence-band top, and states are counted down to −12 eV, or −17 for Zn 3d. A shell may have gaps between its marks, so its centre is a mean and needn't be a level. Weight in a distant band can pull a mark far out, and the centre too.", "The shares of the highest filled and the lowest empty state are means over any states that are degenerate with them. Those within 0.3 eV can differ, since a flatter band nearby can outweigh that state.", "The remaining notes are on the crystal's structure and ground state.", "The gap in r²SCAN is typically 20 to 30% too narrow, by our tests."], "caution": "Some of these results are doubtful; see the notes after them.", "structure": {"cell": {"a": 7.617, "b": 12.421, "c": 6.238}, "sites": [["Na", "4a", 0.2553, 0, 0], ["Li", "4b", 0, 0.213, 0.25], ["Zn", "4b", 0, 0.7842, 0.25], ["P", "8c", 0.1942, 0.3837, 0.9954], ["O", "4a", 0.5942, 0, 0], ["O", "8c", 0.0403, 0.3042, 0.0031], ["O", "8c", 0.2015, 0.1235, 0.292], ["O", "8c", 0.1985, 0.1202, 0.7019]], "relaxed_in": "r²SCAN", "starting_structure": "a calculated one from the Materials Project"}, "values": {"filled_shells": {"Zn 3d": {"electrons_per_atom": 9.9, "centre_eV": -3.83, "lower_mark_eV": -5.4, "upper_mark_eV": -1.6}, "P 3p": {"electrons_per_atom": 1.1, "centre_eV": -5.05, "lower_mark_eV": -8.2, "upper_mark_eV": -2.2}, "O 2p": {"electrons_per_atom": 5.1, "centre_eV": -2.78, "lower_mark_eV": -6.4, "upper_mark_eV": -0.5}}, "shares_within_0.3_eV_of_the_valence_band_top_percent": {"O 2p": 93, "Zn 3d": 5, "the rest": 1}, "shares_within_0.3_eV_of_the_conduction_band_bottom_percent": {"O 2p": 4, "P 3p": 1, "the rest": 95}, "shares_of_the_highest_filled_state_percent": {"O 2p": 91, "Zn 3d": 8, "the rest": 1}, "shares_of_the_lowest_empty_state_percent": {"O 2p": 2, "P 3p": 1, "the rest": 97}}, "ground_state": {"method": "r²SCAN", "program": "our DFT code", "energy_above_hull_meV_per_atom": 0, "magnetic_order": "none"}, "notes_on_the_results": {"notes": ["The rest of the states lies in shells that aren't named, such as most elements' outer s, or in no orbital, as between the atoms. At the conduction-band bottom it is so large that the named shells are a poor description. Most metals' empty p shells aren't projected on, so their neighbours' counts and shares take in part of that weight."]}, "run_times": {"this_property": ["Our DFT code, r²SCAN single point with density of states (24 atoms, 4×4×4 k-mesh, 9×9×9 k-mesh for the density of states): 1.7 min on 16 vCPUs (Intel Xeon)."]}}